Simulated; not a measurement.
{"formula": "Bi3CuS5", "space_group": "C2/m", "property": "electronic permittivity and Born charges", "method": {"name": "HSE06 perturbation theory, with the ions held, on the structure from r²SCAN", "program": "dft", "known_error": "In our tests of HSE06 on 19 crystals without moments, the electronic permittivity was typically 2% from the measured one, and at worst 35% too low."}, "notes": ["The remaining notes are on the crystal's structure and ground state.", "The ground state's two gaps alone don't show whether spin–orbit coupling has inverted the bands.", "r²SCAN puts Cu's and Ag's filled d levels too high, so such a compound's gap is typically 0.6 to 1.1 eV too narrow, and can close.", "With spin–orbit coupling a gap in r²SCAN is usually too narrow, unless the bands are inverted, so it needn't be nearer the real one than the gap without."], "caution": "Some of these results are doubtful; see the notes after them.", "structure": {"cell": {"a": 13.255, "b": 4.031, "c": 16.4, "beta": 94.68}, "sites": [["Bi", "4i", 0.0362, 0, 0.2781], ["Bi", "4i", 0.2264, 0, 0.6051], ["Bi", "4i", 0.2857, 0, 0.1041], ["Cu", "2a", 0, 0, 0], ["Cu", "2d", 0, 0.5, 0.5], ["S", "4i", 0.0623, 0, 0.8754], ["S", "4i", 0.1475, 0, 0.4395], ["S", "4i", 0.3327, 0, 0.7567], ["S", "4i", 0.3505, 0, 0.9608], ["S", "4i", 0.4281, 0, 0.3719]], "relaxed_in": "r²SCAN", "starting_structure": "a guess, made by putting other elements into another crystal's structure, and relaxing or resizing it with learned potentials"}, "values": {"electronic_permittivity": null, "refractive_index": null, "principal_refractive_indices": null, "birefringence": null, "reflectance_below_the_gap": null, "electronic_polarisability_Å3_per_formula_unit": null, "electronic_permittivity_tensor": null, "born_charges_e": null}, "ground_state": {"method": "r²SCAN", "program": "dft", "energy_above_hull_meV_per_atom": 40, "magnetic_order": "none"}, "notes_on_the_results": {"notes": ["The numbers that follow are only as calculated, and are too unsure to count as results. The response to a field didn't converge with the k-points of our usual mesh, and no finer one was run.", "Electronic permittivity ε∞, with the ions held: 12.96 along b, and from 10.02 to 12.15 in the plane of a and c, with a mean of 11.71. Well below the gap and above the vibrations, the mean gives a refractive index of 3.422, and the birefringence is 0.435.", "Born charges in e, as means over directions, with their range over an element's sites: Bi +4.74 to +5.85, Cu +0.94 to +1.34, S −4.02 to −2.94.", "Where the gap without exact exchange is narrow or closed, as it is here, HSE06's electronic permittivity can be far off.", "Spin–orbit coupling more than halves the gap in r²SCAN, so these values, which leave it out, may be far off.", "The structure's stability wasn't tested in HSE06. In r²SCAN a vibration at Γ is imaginary, at 73i cm⁻¹."]}, "run_times": {"this_property": ["HSE06 single point (18 atoms, 24 k-points): 26 s on 16 vCPUs (AMD EPYC).", "HSE06 DFPT permittivity and Born charges with their ground state (18 atoms, 24 k-points): 51 min on 32 vCPUs (Intel Xeon).", "Together these used 27 vCPU-hours."]}}